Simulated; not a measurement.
{"material": "amorphous SiO₂/largely crystalline HfO₂ with an oxide layer of 75% Ho and 25% Gd", "family": "dipole layers between amorphous silica and largely crystalline hafnia", "design": {"dopant": "Ho", "codopant": "Gd", "share": 25}, "added_cations_1e14_per_cm2": {"Gd": 1.81, "Ho": 5.44}, "method": "Learned potentials made this structure. NEP89 quenched the two films, and PET-MAD relaxed them, and then, with every mass set to 25 u, melted the middle of the stack at 5000 K, held it at 3200 K for 4.5 ps, cooled it to 1400 K in 9 ps and then to 100 K, and relaxed it. r²SCAN in VASP at 420 eV (PAW, Γ point, dipole correction) then relaxed it for up to 12 steps, towards 0.12 eV/Å. Atoms tagged 0 stayed where the potentials put them, and those tagged 2 moved as one body. A threshold shift is the vacuum step of a blank, which is the same stack with a layer of HfO₂, less this stack's. The learned potential is poor for open 4f shells, so it melted Y in place of Gd, and only the DFT relaxation tells the two apart. There Gd is trivalent, with its 4f electrons held in the core, so their levels are left out of the gap. The learned potential is poor for open 4f shells, so it melted Y in place of Ho, and only the DFT relaxation tells the two apart. There Ho is trivalent, with its 4f electrons held in the core, so their levels are left out of the gap. Our DFT code has no PAW file of Eu, Gd or Yb with 4f in the core, so VASP calculated these cells. The undoped ones are our DFT code's.", "check_against_measurements": "This method missed its check: for six elements, differences between mean shifts were 0.32 V off, where 0.25 was allowed and predicting no change gives 0.44. That supports a large change's direction, and not its size. The other quantities are unchecked. Measured with Gd alone, in other stacks: about −0.35 V from a cap of unknown dose, though +0.11 V without the gate's silicon overlayer (Caraveo-Frescas et al., Applied Physics Letters, 2012). No measured shift was compared for Ho.", "limits": "There is no silicon channel, gate metal or fixed charge, and the layer was put at the interface by hand. The potentials have no explicit long-range electrostatics. PET-MAD's energies favour large dipoles more than r²SCAN's do, so it probably exaggerates differences between layers. The slab's free faces can set its gap. The melt's height is fixed by an assumed volume for each oxide, which the added thickness mostly repeats.", "note": "This is one small glass. Its step scatters from glass to glass by 0.6 to 1.2 V, depending on the layer, so only the mean of many is a prediction. A state's shares are of its weight inside VASP's PAW spheres, and another division would give other shares.", "caution": "Some of these results are doubtful; see the notes after them.", "zero_of_the_shifts": "The blank only adds HfO₂ to HfO₂, which should shift nothing, yet its vacuum step lies 0.26 ± 0.05 V from that of the stack with no layer, for an unknown cause. So the zero of these shifts is unsure by about that much, and those from the blank were mostly more negative than the measured ones. This layer's mean shift is negative from the blank and positive from the stack with no layer, so the calculation doesn't show which way it moves a threshold.", "threshold_shift_of_all_cells_V": {"mean": -0.245, "standard_error": 0.076, "cells": 127, "mean_from_the_stack_with_no_layer": 0.015}, "r2SCAN": {"vacuum_step_hafnia_less_silica_eV": -1.115, "slab_gap_eV": 4.301, "highest_filled_state_shares": {"O": 0.91, "Si": 0.0, "Hf": 0.05, "Ho": 0.03, "Gd": 0.0}, "lowest_empty_state_shares": {"O": 0.13, "Si": 0.0, "Hf": 0.86, "Ho": 0.01, "Gd": 0.01}, "threshold_shift_V": -0.508, "largest_force_left_eV_per_angstrom": 0.201, "dopants": {"Gd": {"effective_coordination_number": 5.46, "oxygen_bond_angstrom": 2.315, "share_of_its_oxygens_on_Si": 0.42, "share_of_its_oxygens_on_Hf": 0.5}, "Ho": {"effective_coordination_number": 5.13, "oxygen_bond_angstrom": 2.238, "share_of_its_oxygens_on_Si": 0.52, "share_of_its_oxygens_on_Hf": 0.44}}, "Si_O_Si_bridges": 40, "oxygens_on_one_Si": 16, "O_O_bonds": 0}, "structure_from_the_learned_potentials": {"cell_angstrom": [10.5, 10.5, 29.0], "elements": "O Si O Si O O O Si Si Si Si O O O O O O O Si O O O O O O O O Si Si O O O Si Si Si Si O O O O O Si O Si Si O O Si O O O Si Si Si O O Si O O O O O O O O O O Si Si O O Si O O O O Hf O Hf O Hf O O O O O O O Hf O O O O Hf O Hf Hf Hf Hf Hf O O O O O O O O Hf Hf O O O O O O O O Hf Hf O O Hf O Hf O O Hf O Hf O Hf O O Hf O Hf O Hf Hf O Hf O O O Ho O O Ho O O Gd Ho O Ho O O O O O Ho Ho Gd O", "tags": "11100011011101111000110011011101001011001111000111100000000100000100000112211211111112122112122122112222121111211122211212222222211211212212112211111111111111111111", "positions_angstrom": [[4.934, 9.544, 11.534], [3.752, 1.208, 16.433], [6.168, 2.877, 9.382], [8.991, 2.382, 6.34], [5.299, 9.043, 7.239], [9.316, 6.219, 5.254], [2.619, 10.464, 16.712], [8.385, 1.428, 11.907], [4.609, 7.704, 7.822], [0.695, 5.294, 10.228], [5.172, 3.539, 10.492], [1.992, 9.35, 9.573], [9.418, 9.768, 7.601], [2.251, 1.084, 10.803], [7.031, 5.591, 9.732], [5.727, 7.015, 11.682], [4.268, 4.795, 9.83], [3.86, 3.095, 8.127], [1.38, 1.75, 6.699], [6.755, 5.609, 5.246], [0.687, 4.751, 11.75], [4.645, 7.763, 9.422], [10.026, 8.776, 5.253], [5.055, 3.831, 5.987], [5.954, 4.337, 11.68], [8.017, 1.353, 10.319], [8.08, 2.36, 7.694], [4.666, 8.085, 10.997], [6.696, 5.697, 11.295], [8.66, 8.63, 12.36], [10.437, 7.407, 7.451], [9.123, 2.841, 12.18], [5.292, 5.45, 5.92], [2.692, 6.386, 6.271], [2.429, 0.469, 9.332], [8.342, 5.941, 8.88], [6.418, 8.41, 17.927], [9.681, 5.385, 9.626], [0.071, 2.704, 6.612], [8.96, 0.892, 5.635], [1.733, 4.283, 9.487], [1.761, 8.212, 10.706], [7.954, 5.899, 12.228], [9.837, 9.29, 11.562], [9.948, 10.167, 6.103], [8.339, 5.241, 7.439], [8.464, 3.611, 5.421], [7.246, 1.736, 8.961], [9.787, 0.424, 11.882], [0.854, 8.74, 11.966], [4.947, 0.998, 17.508], [4.161, 2.634, 6.605], [5.199, 0.071, 7.754], [8.218, 5.172, 5.82], [0.951, 0.298, 6.1], [2.693, 2.35, 5.933], [10.4, 7.28, 5.821], [2.547, 5.174, 7.364], [3.906, 0.121, 8.732], [9.922, 8.938, 9.951], [8.208, 7.57, 8.72], [5.4, 6.366, 7.287], [3.919, 6.022, 5.236], [6.625, 0.3, 8.461], [1.715, 1.569, 8.262], [4.368, 2.45, 11.293], [4.995, 1.237, 6.628], [9.597, 8.398, 8.451], [3.162, 4.442, 8.692], [3.12, 7.67, 7.165], [1.366, 6.71, 5.419], [7.865, 9.191, 17.757], [5.413, 4.756, 17.413], [2.058, 9.734, 23.759], [2.059, 6.237, 23.764], [0.599, 6.03, 16.928], [1.749, 2.886, 18.572], [2.056, 2.734, 23.76], [5.068, 8.164, 19.55], [0.14, 6.181, 19.952], [4.796, 0.948, 19.593], [0.798, 6.096, 14.32], [2.616, 4.631, 18.85], [5.623, 6.28, 20.085], [0.312, 3.242, 14.174], [4.463, 4.487, 21.75], [3.135, 5.897, 16.165], [9.713, 4.492, 21.749], [3.209, 7.985, 23.335], [3.574, 9.584, 19.618], [0.459, 9.739, 20.143], [9.716, 7.984, 21.75], [9.036, 7.988, 17.529], [3.205, 0.985, 23.332], [6.984, 0.987, 21.946], [10.134, 7.25, 15.744], [0.623, 9.735, 22.23], [5.874, 6.236, 22.234], [2.31, 6.335, 17.934], [1.908, 10.081, 18.677], [9.71, 0.991, 21.747], [1.738, 4.487, 21.945], [9.749, 9.739, 23.698], [9.747, 2.739, 23.7], [1.219, 8.174, 18.334], [9.751, 6.236, 23.706], [8.549, 9.678, 19.221], [0.332, 9.007, 15.182], [9.536, 1.019, 19.627], [9.603, 4.298, 19.464], [6.988, 4.488, 21.944], [1.998, 0.682, 13.427], [0.475, 0.994, 18.226], [8.449, 2.596, 19.451], [4.459, 0.986, 21.75], [7.31, 6.236, 23.763], [4.5, 9.737, 23.708], [6.218, 9.027, 14.888], [6.138, 4.57, 19.179], [8.455, 0.987, 23.332], [5.452, 6.167, 14.628], [4.5, 6.234, 23.703], [8.459, 7.986, 23.334], [1.743, 7.986, 21.944], [3.206, 4.484, 23.334], [7.307, 2.738, 23.761], [6.99, 7.985, 21.946], [5.87, 2.738, 22.234], [7.309, 9.735, 23.76], [10.022, 8.013, 19.446], [2.886, 2.596, 16.65], [5.871, 9.735, 22.235], [5.656, 2.734, 20.008], [5.98, 9.888, 20.14], [0.62, 2.737, 22.231], [7.964, 5.233, 18.984], [8.457, 4.487, 23.333], [1.734, 0.986, 21.943], [2.042, 9.822, 14.827], [0.622, 6.237, 22.234], [2.871, 1.398, 19.282], [4.898, 4.413, 15.468], [4.465, 7.992, 21.753], [4.497, 2.736, 23.702], [3.251, 8.309, 14.574], [6.633, 0.751, 15.12], [3.26, 4.265, 14.215], [8.636, 6.494, 14.778], [4.028, 0.783, 12.425], [6.032, 2.892, 15.19], [0.471, 2.73, 20.167], [0.814, 2.216, 12.282], [9.569, 4.857, 13.277], [3.133, 7.666, 11.527], [7.199, 7.639, 13.553], [7.292, 0.972, 12.987], [1.25, 6.824, 10.064], [0.123, 3.741, 17.784], [4.232, 0.771, 14.932], [7.865, 10.425, 16.764], [1.438, 4.208, 15.622], [2.868, 6.322, 13.642], [4.94, 7.755, 16.064], [3.898, 7.565, 18.059]]}, "structure_after_r2SCAN": {"cell_angstrom": [10.5, 10.5, 29.0], "elements": "O Si O Si O O O Si Si Si Si O O O O O O O Si O O O O O O O O Si Si O O O Si Si Si Si O O O O O Si O Si Si O O Si O O O Si Si Si O O Si O O O O O O O O O O Si Si O O Si O O O O Hf O Hf O Hf O O O O O O O Hf O O O O Hf O Hf Hf Hf Hf Hf O O O O O O O O Hf Hf O O O O O O O O Hf Hf O O Hf O Hf O O Hf O Hf O Hf O O Hf O Hf O Hf Hf O Hf O O O Ho O O Ho O O Gd Ho O Ho O O O O O Ho Ho Gd O", "tags": "11100011011101111000110011011101001011001111000111100000000100000100000112211211111112122112122122112222121111211122211212222222211211212212112211111111111111111111", "positions_angstrom": [[5.085, 9.612, 11.431], [4.347, 1.449, 16.174], [6.155, 2.825, 9.463], [8.991, 2.382, 6.34], [5.299, 9.043, 7.239], [9.316, 6.219, 5.254], [3.184, 10.746, 16.568], [8.606, 1.528, 11.806], [4.609, 7.704, 7.822], [0.743, 5.345, 10.186], [5.158, 3.6, 10.502], [2.01, 9.34, 9.498], [9.418, 9.768, 7.601], [2.334, 1.036, 10.787], [7.065, 5.559, 9.754], [5.848, 7.073, 11.665], [4.291, 4.845, 9.783], [3.86, 3.095, 8.127], [1.38, 1.75, 6.699], [6.755, 5.609, 5.246], [0.774, 4.851, 11.712], [4.699, 7.758, 9.41], [10.026, 8.776, 5.253], [5.055, 3.831, 5.987], [5.954, 4.383, 11.692], [8.166, 1.417, 10.242], [8.08, 2.36, 7.694], [4.794, 8.138, 10.961], [6.764, 5.706, 11.326], [8.817, 8.735, 12.348], [10.437, 7.407, 7.451], [9.349, 2.932, 12.098], [5.292, 5.45, 5.92], [2.692, 6.386, 6.271], [2.436, 0.457, 9.312], [8.342, 5.941, 8.88], [6.976, 8.646, 17.76], [9.727, 5.456, 9.601], [0.071, 2.704, 6.612], [8.96, 0.892, 5.635], [1.736, 4.254, 9.482], [1.873, 8.223, 10.661], [8.047, 5.868, 12.234], [9.981, 9.367, 11.512], [9.948, 10.167, 6.103], [8.339, 5.241, 7.439], [8.464, 3.611, 5.421], [7.261, 1.736, 8.958], [9.977, 0.506, 11.772], [0.974, 8.774, 11.906], [5.55, 1.167, 17.235], [4.161, 2.634, 6.605], [5.199, 0.071, 7.754], [8.218, 5.172, 5.82], [0.951, 0.298, 6.1], [2.693, 2.35, 5.933], [10.4, 7.28, 5.821], [2.547, 5.174, 7.364], [3.906, 0.121, 8.732], [9.966, 8.936, 9.928], [8.208, 7.57, 8.72], [5.4, 6.366, 7.287], [3.919, 6.022, 5.236], [6.625, 0.3, 8.461], [1.715, 1.569, 8.262], [4.236, 2.617, 11.317], [4.995, 1.237, 6.628], [9.597, 8.398, 8.451], [3.162, 4.442, 8.692], [3.12, 7.67, 7.165], [1.366, 6.71, 5.419], [8.423, 9.431, 17.575], [5.965, 5.105, 17.235], [2.789, 10.006, 23.493], [2.79, 6.508, 23.497], [0.98, 6.291, 16.843], [2.432, 3.114, 18.347], [2.788, 3.005, 23.493], [5.684, 8.397, 19.367], [0.907, 6.481, 19.663], [5.482, 1.198, 19.336], [1.151, 6.24, 14.227], [3.189, 4.863, 18.701], [6.387, 6.552, 19.863], [0.536, 3.413, 14.142], [5.194, 4.758, 21.483], [3.507, 6.11, 16.078], [10.444, 4.763, 21.482], [3.94, 8.256, 23.068], [4.255, 9.876, 19.402], [1.105, 10.011, 19.913], [10.448, 8.256, 21.484], [9.561, 8.204, 17.376], [3.937, 1.256, 23.066], [7.715, 1.258, 21.68], [10.524, 7.41, 15.569], [1.354, 10.006, 21.964], [6.605, 6.507, 21.968], [2.712, 6.559, 17.854], [2.574, 10.354, 18.513], [10.441, 1.262, 21.481], [2.469, 4.758, 21.679], [10.481, 10.01, 23.432], [10.479, 3.01, 23.433], [1.794, 8.513, 18.06], [10.482, 6.508, 23.439], [9.195, 9.974, 18.984], [0.733, 9.18, 15.103], [10.216, 1.284, 19.4], [10.29, 4.558, 19.197], [7.719, 4.759, 21.677], [2.281, 0.829, 13.406], [1.151, 1.258, 18.026], [9.163, 2.87, 19.219], [5.191, 1.257, 21.483], [8.041, 6.507, 23.496], [5.232, 10.008, 23.441], [6.602, 9.14, 14.823], [6.803, 4.843, 18.94], [9.186, 1.258, 23.065], [5.722, 6.266, 14.492], [5.232, 6.505, 23.436], [9.191, 8.257, 23.067], [2.474, 8.257, 21.677], [3.937, 4.755, 23.067], [8.038, 3.01, 23.494], [7.722, 8.256, 21.679], [6.601, 3.009, 21.967], [8.04, 10.006, 23.494], [10.654, 8.301, 19.196], [3.55, 2.884, 16.437], [6.602, 10.006, 21.968], [6.361, 2.985, 19.729], [6.646, 10.14, 19.897], [1.352, 3.008, 21.964], [8.645, 5.454, 18.705], [9.189, 4.758, 23.067], [2.466, 1.257, 21.676], [2.428, 10.01, 14.814], [1.354, 6.508, 21.967], [3.567, 1.672, 19.067], [5.169, 4.521, 15.416], [5.196, 8.263, 21.486], [5.228, 3.007, 23.436], [3.607, 8.489, 14.535], [7.018, 0.831, 14.984], [3.542, 4.451, 14.14], [8.973, 6.645, 14.674], [4.226, 0.846, 12.346], [6.241, 2.965, 15.17], [1.156, 3.004, 19.926], [1.069, 2.37, 12.227], [9.78, 4.953, 13.251], [3.259, 7.744, 11.505], [7.439, 7.679, 13.502], [7.502, 1.102, 12.88], [1.386, 6.833, 10.004], [0.791, 3.923, 17.533], [4.659, 0.882, 14.671], [8.398, 10.617, 16.527], [1.743, 4.425, 15.491], [3.26, 6.509, 13.638], [5.335, 7.842, 16.014], [4.381, 7.679, 18.066]]}, "notes_on_the_results": {"known_limit": "Where our DFT code holds a lanthanide's 4f shell in the core, it uses pslibrary's PAW files with an added f projector. That projector was set by agreement with VASP, so a repeat in VASP isn't wholly independent. "}, "run_times": ["melt and quench of 2 cells with the learned potential PET-MAD, 64 runs (164 atoms): 2,476 to 5,236 s each on 4 vCPUs (AMD EPYC, Intel Xeon).", "r²SCAN relaxation in VASP, 128 runs (164 atoms): 1,748 to 6,874 s each on 16 vCPUs (AMD EPYC, Intel Xeon).", "HSE06 single point in VASP, 4 runs (164 atoms): 1,313 to 2,103 s each on 16 vCPUs (AMD EPYC, Intel Xeon)."]}